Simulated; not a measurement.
{"formula": "TiW", "space_group": "Cmmm", "property": "phonon spectrum", "method": {"name": "harmonic phonons by finite displacements in r²SCAN", "program": "The DFT code for the forces and phonopy 4.13 for the interpolation, with our own scripts for the force constants and sums", "known_error": "In our tests on crystals that r²SCAN makes magnetic metals, the highest optical frequency at Γ, without any longitudinal shift, was typically 4% from the measured one and at worst 19% (12 crystals), but it gave a stable ferromagnet (hcp Co) a large imaginary mode in two programs."}, "notes": ["The force constants are from frozen waves at 6 distinct wavevectors, on a superlattice that is at least 8 Å across. One 10.5 Å across wasn't run, since it might have passed our limits on one calculation's memory, time or number of runs.", "The electrons are smeared by 0.15 eV, which weakens any anomaly that comes from the Fermi surface.", "On a superlattice under 10 Å across the displacements may be off by 5% or more, since it has few of the long waves on which they rest.", "The sums over the modes are given whether or not the crystal survives to each temperature, and leave out anharmonicity, thermal expansion, the electrons' part and the spins' part.", "The k-points can move a metal's low modes far: in our tests a denser mesh raised one by half in one metal, and made a large imaginary one real in another.", "The spectrum is that of this magnetic state, and weak moments that the real metal lacks could hide an instability.", "An instability that the Fermi surface causes between the calculated wavevectors could be missed, as could a weak one to a uniform strain.", "The Debye temperature is that of a Debye spectrum with the same mean frequency, and can lie far from the usual one, which rests on the sound waves.", "The dispersion's lines are in the reciprocal axes of the conventional cell, and run from Γ up to the wave that doubles the primitive cell. A point with * is interpolated, which is least sure for the lowest branches, and can make a real mode imaginary. On a superlattice under 10 Å across, a low mode with * can be off by half or more, as one was in our test of HfVGe.", "Wavevectors q are in the reciprocal axes of the conventional cell. After ≡ comes the shortest equivalent one.", "The values leave out spin–orbit coupling."], "caution": "The crystal's structure or ground state is in some doubt; see the notes after the results.", "values": {"has_imaginary_modes": false, "highest_frequency_cm-1": 290, "optical_frequencies_at_gamma_cm-1": [92, 98, 102, 104, 130, 140, 141, 144, 147, 150, 150, 158, 164, 174, 182, 195, 205, 218, 218, 224, 228, 245, 249, 262, 262, 263, 285], "frequencies_at_zone_boundary_cm-1": {"q = (1, 0, 0) ≡ (0, 1, 0)": [35, 41, 46, 47, 96, 98, 130, 131, 133, 134, 135, 150, 151, 153, 163, 167, 188, 194, 201, 208, 208, 217, 230, 237, 244, 245, 253, 262, 263, 290], "q = (1/2, 1/2, 0)": [76, 83, 92, 99, 112, 112, 117, 122, 132, 136, 141, 144, 145, 145, 146, 153, 160, 172, 173, 181, 199, 218, 222, 222, 232, 240, 251, 261, 264, 287], "q = (0, 0, 1/2)": [83, 89, 90, 92, 114, 117, 119, 124, 125, 132, 132, 132, 147, 148, 150, 150, 172, 180, 188, 197, 200, 207, 221, 228, 230, 248, 251, 264, 267, 285], "q = (1, 0, 1/2) ≡ (0, 1, 1/2)": [91, 95, 96, 97, 97, 98, 100, 113, 123, 134, 137, 139, 141, 147, 158, 163, 163, 180, 187, 193, 201, 203, 221, 229, 240, 245, 257, 269, 272, 274], "q = (1/2, 1/2, 1/2)": [111, 113, 114, 122, 123, 126, 129, 130, 131, 137, 142, 143, 149, 149, 150, 171, 177, 185, 185, 189, 218, 227, 233, 244, 247, 251, 252, 255, 256, 269]}, "dispersion_cm-1": {"(ζ, 0, 0)": {"ζ = 0": [0, 0, 0, 92, 98, 102, 104, 130, 140, 141, 144, 147, 150, 150, 158, 164, 174, 182, 195, 205, 218, 218, 224, 228, 245, 249, 262, 262, 263, 285], "ζ = 1/2*": [77, 83, 91, 99, 111, 112, 123, 123, 124, 139, 139, 140, 145, 146, 151, 152, 162, 164, 172, 192, 193, 218, 220, 224, 232, 240, 251, 259, 266, 287], "ζ = 1": [35, 41, 46, 47, 96, 98, 130, 131, 133, 134, 135, 150, 151, 153, 163, 167, 188, 194, 201, 208, 208, 217, 230, 237, 244, 245, 253, 262, 263, 290]}, "(0, ζ, 0)": {"ζ = 0": [0, 0, 0, 92, 98, 102, 104, 130, 140, 141, 144, 147, 150, 150, 158, 164, 174, 182, 195, 205, 218, 218, 224, 228, 245, 249, 262, 262, 263, 285], "ζ = 1/2*": [18, 21, 51, 69, 71, 118, 129, 129, 130, 137, 138, 148, 151, 151, 161, 165, 182, 185, 198, 206, 216, 220, 223, 238, 241, 251, 255, 262, 262, 288], "ζ = 1": [35, 41, 46, 47, 96, 98, 130, 131, 133, 134, 135, 150, 151, 153, 163, 167, 188, 194, 201, 208, 208, 217, 230, 237, 244, 245, 253, 262, 263, 290]}, "(0, 0, ζ)": {"ζ = 0": [0, 0, 0, 92, 98, 102, 104, 130, 140, 141, 144, 147, 150, 150, 158, 164, 174, 182, 195, 205, 218, 218, 224, 228, 245, 249, 262, 262, 263, 285], "ζ = 1/4*": [39, 45, 82, 105, 107, 109, 111, 120, 129, 137, 143, 144, 147, 150, 154, 164, 165, 172, 197, 200, 203, 220, 222, 238, 238, 246, 256, 261, 266, 282], "ζ = 1/2": [83, 89, 90, 92, 114, 117, 119, 124, 125, 132, 132, 132, 147, 148, 150, 150, 172, 180, 188, 197, 200, 207, 221, 228, 230, 248, 251, 264, 267, 285]}}, "density_of_states": {"bin_width_cm-1": 20, "percent_of_modes": [0, 1, 1, 3, 5, 8, 18, 14, 6, 8, 9, 9, 9, 6, 2]}, "mean_frequency_cm-1": 171, "mean_frequency_by_element_cm-1": {"Ti": 212, "W": 130}, "debye_temperature_of_the_mean_frequency_K": 328, "widest_gap_cm-1": 0, "zero_point_energy_meV_per_atom": 31.8, "vibrational_free_energy_meV_per_atom": {"50 K": 31, "100 K": 28, "200 K": 11, "298 K": -18, "600 K": -148, "1000 K": -381}, "vibrational_entropy_J_per_K_mol_atoms": {"50 K": 2.6, "100 K": 10.0, "200 K": 23.2, "298 K": 32.3, "600 K": 49.2, "1000 K": 61.8}, "isochoric_heat_capacity_J_per_K_mol_atoms": {"50 K": 6.2, "100 K": 15.5, "200 K": 21.8, "298 K": 23.4, "600 K": 24.6, "1000 K": 24.8}, "isochoric_specific_heat_at_298_K_J_per_g_K": 0.202, "mean_on_site_force_constant_N_per_m": {"Ti": 133, "W": 197}, "rms_displacement_along_one_axis_at_298_K_Å": {"Ti": 0.076, "W": 0.063}, "rms_displacement_along_one_axis_at_0_K_Å": {"Ti": 0.043, "W": 0.028}, "rms_displacement_by_axis_at_298_K_Å": {"Ti": {"a": 0.075, "b": 0.081, "c": 0.07}, "W": {"a": 0.059, "b": 0.068, "c": 0.062}}}, "structure": {"cell": {"a": 4.454, "b": 15.877, "c": 4.537}, "sites": [["Ti", "2a", 0, 0, 0], ["Ti", "4i", 0, 0.1981, 0], ["Ti", "4j", 0, 0.0975, 0.5], ["W", "2c", 0.5, 0, 0.5], ["W", "4i", 0, 0.3987, 0], ["W", "4j", 0, 0.2981, 0.5]], "relaxed_in": "r²SCAN", "starting_structure": "a calculated one from the Open Quantum Materials Database"}, "ground_state": {"method": "r²SCAN", "program": "dft", "energy_above_hull_meV_per_atom": 44, "magnetic_order": "antiferromagnetic"}, "notes_on_the_results": {"notes": ["The zone's boundary is listed only where a wave doubles the cell. The softest mode there has 80% of its kinetic energy on W and 20% on Ti, and moves the atoms mostly along c.", "The spectrum has no gap wider than 6 cm⁻¹.", "The forces are those of its calculated antiferromagnetic order at 0 K.", "The remaining notes are on the crystal's structure and ground state.", "Only some starts reach its moments, and DFT often gives such a metal moments that the real one lacks, so this one's may not be real."]}, "run_times": {"this_property": ["r²SCAN single point, 48 runs (spin-polarised): from 55 s (20 atoms, 288 k-points) to 14 min (40 atoms, 144 k-points) on 16 vCPUs, summing to 6.0 h.", "phonopy, phonon spectrum and thermal properties from given force constants (10 atoms): 2 s on 4 vCPUs (AMD EPYC).", "phonopy, phonon density of states from given force constants (10 atoms): 2 s on 4 vCPUs (AMD EPYC).", "phonopy, phonon dispersion from given force constants (10 atoms): 2 s on 4 vCPUs (AMD EPYC).", "Together these used 96 vCPU-hours."]}}